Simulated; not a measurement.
{"formula": "CsNa8B21O36", "space_group": "I-4", "property": "point defect", "of": {"defect": "Gd on Na's site", "site": ["Na", "8g", 0.1734, 0.2119, 0.262]}, "method": {"name": "HSE06 supercell at one k-point, with the atoms held where r²SCAN left them after a search in PBEsol, and corrected for its size, with the 4f electrons of Gd held in the core, as many as Gd³⁺ has", "program": "VASP 6.6.1, with our DFT code for the band gap and the permittivities, and pydefect 0.10.1 for the correction", "known_error": "This sort of defect wasn't checked systematically, but donors' levels deeper than 0.1 eV were 0.3 eV from measured ones on average, and anion vacancies' 0.5 eV; any level at which the 4f shell of Gd gains or loses an electron is missing, and so is any charge that needs one."}, "notes": ["Charges from +2 to 0 were calculated, in a supercell of 132 atoms whose images lie 11.1 Å apart. There, at one mean-value k-point, away from Γ, VASP relaxed twelve defect structures with PBEsol, and then, with r²SCAN, the best at each charge that the defect held. A relaxation stops, often at its first step in the second functional, once it is predicted to gain under 4 meV more in the first or 8 meV in the second, and that gain is counted. One that runs out of steps may have up to 50 meV left. The size correction (after Kumagai and Oba) uses a static permittivity of 7.7 to 8.4 by axis. Of two sites it is on the one that is lowest at a charge of +2, by 0.21 eV in PBEsol. Its other charges were started only there, and on another site its levels may differ.", "Only the nearest neighbours are listed, so longer bonds may be left out.", "The remaining notes are on the crystal's structure and ground state.", "The gap in r²SCAN is typically 20 to 30% too narrow, by our tests."], "caution": "Some of these results are doubtful; see the notes after them.", "values": {"host_band_gap_eV": 6.55, "stable_charges": [2, 1, 0], "further_charges_may_be_stable": true, "transition_levels": [{"charges": "+2/+1", "above_valence_band_eV": 5.2, "below_conduction_band_eV": 1.36}, {"charges": "+1/0", "above_valence_band_eV": 5.56, "below_conduction_band_eV": 1.0}]}, "structure": {"cell": {"a": 15.045, "c": 6.599}, "sites": [["Cs", "2a", 0, 0, 0], ["Na", "8g", 0.1025, 0.3925, 0.9528], ["Na", "8g", 0.1734, 0.2119, 0.262], ["B", "2c", 0, 0.5, 0.25], ["B", "8g", 0.0177, 0.7851, 0.4811], ["B", "8g", 0.0463, 0.7374, 0.8413], ["B", "8g", 0.0878, 0.6135, 0.0722], ["B", "8g", 0.1044, 0.2131, 0.7226], ["B", "8g", 0.1182, 0.7688, 0.1728], ["O", "8g", 0.0258, 0.4225, 0.3735], ["O", "8g", 0.0414, 0.8021, 0.2892], ["O", "8g", 0.0501, 0.2436, 0.8709], ["O", "8g", 0.0559, 0.6407, 0.8878], ["O", "8g", 0.0708, 0.1952, 0.5305], ["O", "8g", 0.0722, 0.7503, 0.626], ["O", "8g", 0.1034, 0.7909, 0.9629], ["O", "8g", 0.1286, 0.6708, 0.2031], ["O", "8g", 0.193, 0.2024, 0.7541]], "relaxed_in": "r²SCAN", "starting_structure": "a calculated one from the Open Quantum Materials Database"}, "ground_state": {"method": "r²SCAN", "program": "our DFT code", "energy_above_hull_meV_per_atom": 0, "magnetic_order": "none"}, "notes_on_the_results": {"notes": ["VASP then ran HSE06 on three of the defect's structures and on the perfect cell, with the atoms held. Those are the states that were stable in r²SCAN or might become so, and the hybrid hasn't tested any other charge. The valence-band top is the perfect cell's highest level, moved by r²SCAN's step from its k-point to the true top, and the gap of 6.6 eV is HSE06's by our DFT code.", "As the Fermi level rises through the gap, the defect's charge goes from +2 to +1, then 0. (+2/+1) lies 5.20 eV above the valence-band top and 1.36 eV below the conduction-band bottom. (+1/0) lies 5.56 eV above the valence-band top and 1.00 eV below the conduction-band bottom. No negative state was found to be stable in the gap.", "Counting from the valence-band top, the study from r²SCAN's energies, in the same gap, has (+2/+1) at 5.13 eV; (+1/0) at 5.57 eV.", "At a charge of +2, it has 7 O at 2.24 to 2.68 Å, where Na had 5 O at 2.27 to 2.51 Å, and lies 0.6 Å off the site. At a charge of +1, with one unpaired electron and 82% of the atoms' spin on one Gd, it has 6 O at 2.24 to 2.65 Å, where Na had 5 O at 2.27 to 2.51 Å (of which 1 O is now 2.77 Å away), and lies 0.7 Å off the site. At a charge of 0, it has 6 O at 2.24 to 2.68 Å and 1 B at 2.63 Å, where Na had 5 O at 2.27 to 2.51 Å, and lies 0.4 Å off the site, and one B atom has moved 0.9 Å towards the defect's site.", "The 4f electrons of Gd are held in the core, so any band edge, level or trapping that they would bring is left out. No run was made at a negative charge, since the search stops where PBEsol shows no level of the defect's own for more electrons, so such a state isn't ruled out.", "HSE06 often makes so wide a gap too narrow, by a few tenths of an eV or, in the widest, by over 2 eV, so levels may lie further from one edge or both than is given, and one just inside the true gap may be missed."]}, "run_times": {"this_property": ["Our DFT code, r²SCAN single point (66 atoms, 24 k-points): 8 s on 16 vCPUs (AMD EPYC).", "Our DFT code, HSE06 single point (66 atoms, 3×3×3 k-mesh): 4.5 min on 32 vCPUs (Intel Xeon).", "Our DFT code, r²SCAN single point with band energies (66 atoms, 24 k-points, bands at 4 k-points): 14 s on 16 vCPUs (AMD EPYC).", "Our DFT code, r²SCAN DFPT Γ-point phonons, permittivity and Born charges with their ground state (66 atoms, 24 k-points): 1.9 h on 16 vCPUs (AMD EPYC).", "pydefect, finite-size charge corrections, 11 runs: 2 to 5 s each on 4 vCPUs, summing to 31 s.", "Its runs, timed or not, include those on the perfect crystal, and the semilocal search for the defect's structures."]}}